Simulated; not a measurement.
{"formula": "TiFeAl", "space_group": "Pnma", "property": "orbital make-up of the electronic states", "method": {"name": "r²SCAN, with Löwdin's projections of the states", "program": "our DFT code", "known_error": "In our tests on 61 crystals, our DFT code and VASP agreed within 0.05 eV on a centre and 1 point on a share nine times in ten, but another choice of orbitals often changes a share by 10 to 60% of itself, and typically moves a centre by 0.1 eV, or by 0.3 for an early metal's d and 0.7 for a metal's p."}, "notes": ["Our DFT code projects the states on free atoms' orbitals, made orthogonal by Löwdin's method, and our own script averages over energy, so counts and shares are approximate.", "A shell's centre is the mean energy of the middle 80% of its filled states, over all its element's atoms, and its marks are the means around their 10% and 90% points. Its count includes its share of the bonds, so a formally empty shell has one too.", "Energies are from the Fermi level, and states are counted down to −12 eV, or −17 for Ti 3d and Al 3p. A shell may have gaps between its marks, so its centre is a mean and needn't be a level. Weight in a distant band can pull a mark far out, and the centre too.", "Densities of states are of both spins, and are converged to about 5%, except beside narrow peaks and in dips. Those at the Fermi level are averaged over about 0.1 eV, so beside a steep edge they take in its tail.", "The rest of the states lies in shells that aren't named, such as most elements' outer s, or in no orbital, as between the atoms. Most metals' empty p shells aren't projected on, so their neighbours' counts and shares take in part of that weight.", "The remaining notes are on the crystal's structure and ground state.", "r²SCAN puts the magnetic metals Cr, Fe and Co too low in energy beside many of their compounds, so one that has been made can seem unstable, most of all where that element is among its competing phases.", "r²SCAN can give a metal moments that are too large, or that the real one lacks, and can choose the wrong order."], "caution": "The crystal's structure or ground state is in some doubt; see the notes after the results.", "values": {"filled_shells": {"Ti 3d": {"electrons_per_atom": 3.0, "centre_eV": -1.93, "lower_mark_eV": -4.4, "upper_mark_eV": -0.5}, "Fe 3d": {"electrons_per_atom": 6.9, "centre_eV": -2.37, "lower_mark_eV": -3.8, "upper_mark_eV": -0.8}, "Al 3p": {"electrons_per_atom": 2.5, "centre_eV": -3.16, "lower_mark_eV": -6.2, "upper_mark_eV": -1.0}}, "states_at_the_fermi_level_per_eV_per_atom": 0.44, "mean_states_per_eV_per_atom_in_ranges_from_the_fermi_level": {"−1.5 to 0 eV": 0.83, "−0.3 to 0 eV": 0.46, "0 to 0.3 eV": 0.53, "0 to 1.5 eV": 0.82}, "shares_at_the_fermi_level_percent": {"Fe 3d": 45, "Ti 3d": 37, "Al 3p": 9, "the rest": 9}, "states_at_the_fermi_level_per_eV_per_atom_of_its_element": {"Ti 3d": 0.5, "Fe 3d": 0.59, "Al 3p": 0.13}}, "structure": {"cell": {"a": 5.37, "b": 4.176, "c": 7.575}, "sites": [["Ti", "4c", 0.0271, 0.25, 0.2223], ["Fe", "4c", 0.1828, 0.25, 0.9078], ["Al", "4c", 0.181, 0.25, 0.5734]], "relaxed_in": "r²SCAN", "starting_structure": "a calculated one from the Open Quantum Materials Database"}, "ground_state": {"method": "r²SCAN", "program": "our DFT code", "energy_above_hull_meV_per_atom": 71, "magnetic_order": "ferrimagnetic"}, "notes_on_the_results": {"notes": ["Within 1.5 eV of the Fermi level the density of states, per eV and atom and averaged over about 0.1 eV, is highest (1.29) at −1.10 eV. Within 1.5 eV of the Fermi level it is lowest (0.41) at −0.05 eV.", "The remaining notes are on the crystal's structure and ground state.", "Another structure of this formula, one from the Materials Project in space group Amm2, lies 46 meV per atom below the crystal."]}, "run_times": {"this_property": ["Our DFT code, r²SCAN single point with density of states (12 atoms, 315 k-points, 1,728-point k-mesh for the density of states, spin-polarised): 63 s on 16 vCPUs (Intel Xeon)."]}}